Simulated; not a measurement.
{"formula": "Y3HfAl8", "space_group": "P3m1", "property": "plasma frequency and Fermi velocity", "method": {"name": "r²SCAN", "program": "The DFT code and BoltzTraP2 26.3.1", "known_error": "In our tests on 28 metals, its plasma frequencies missed the measured ones by 13% in the median and were mostly too high, most of all in the magnets Fe and FeSn, at 1.7 and 2.6 times the measured."}, "notes": ["BoltzTraP2 interpolated the bands from 806 irreducible k-points. The sums over the Fermi surface are at 300 K, without spin–orbit coupling. The plasma frequency is Drude's, unscreened. All electrons are taken to have one mean free path λ, which isn't calculated. Correlations that make electrons heavier are left out."], "structure": {"cell": {"a": 5.441, "c": 9.071}, "sites": [["Y", "1a", 0, 0, 0], ["Y", "1a", 0, 0, 0.3674], ["Y", "1b", "1/3", "2/3", 0.5055], ["Hf", "1b", "1/3", "2/3", 0.8676], ["Al", "1c", "2/3", "1/3", 0.4376], ["Al", "1c", "2/3", "1/3", 0.935], ["Al", "3d", 0.4961, 0.5039, 0.1795], ["Al", "3d", 0.8365, 0.1635, 0.6927]], "relaxed_in": "r²SCAN", "starting_structure": "a calculated one from the Alexandria database"}, "values": {"plasma_frequency_eV": 3.21, "rms_fermi_velocity_1e5_m_per_s": 4.06, "resistivity_times_mean_free_path_1e-16_ohm_m2": 20.9, "lowest_plasma_frequency_eV": 2.7, "highest_plasma_frequency_eV": 3.44, "resistivity_times_mean_free_path_along_best_axis_1e-16_ohm_m2": 17.7, "resistivity_times_mean_free_path_along_worst_axis_1e-16_ohm_m2": 33.0}, "ground_state": {"method": "r²SCAN", "program": "dft", "energy_above_hull_meV_per_atom": 38, "magnetic_order": "none"}, "notes_on_the_results": {"notes": ["The plasma frequency is 3.44 eV in the ab plane and 2.70 along c, with a root mean square of 3.21. On their own k-mesh, these sums have 0.46 states per eV and atom at the Fermi level.", "The resistivity times λ is 17.7 × 10⁻¹⁶ Ω m² in the ab plane and 33.0 along c, with a harmonic mean of 20.9."]}, "run_times": {"this_property": ["r²SCAN single point with band energies (12 atoms, 243 k-points, bands at 44 k-points): 13 s on 4 vCPUs (AMD EPYC).", "r²SCAN single point with band energies, 6 runs (12 atoms, 243 k-points): from 11 s (bands at 119 k-points) to 58 s (bands at 806 k-points) on 16 vCPUs, summing to 2.5 min.", "BoltzTraP2, band interpolation and Boltzmann transport, 4 runs (12 atoms, 6 bands): from 3 s (44 irreducible k-points) to 7 s (806 irreducible k-points) on 4 vCPUs (AMD EPYC), summing to 18 s.", "Together these used 41 vCPU-minutes."]}}